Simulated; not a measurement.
{"material": "amorphous La₀.₆Be₀.₄O₁.₃ on GaN", "family": "amorphous insulators on GaN and silicon carbide", "design": {"channel": "GaN", "host": "La", "guest": "Be", "share": 0.4, "nitrogen": 0}, "what": "one cell of amorphous La₀.₆Be₀.₄O₁.₃", "formula": "Be19La28O61", "method": "Quenched from the melt with the learned potential PET-MAD, which also gave the vibrations, and relaxed with its cell in r²SCAN (our DFT code). The gap with vibrations is from one snapshot, so its difference from the gap at rest is noisy. A gap is at Γ. It passes over one filled level for every 20 anions, and up to as many empty ones that are spread over fewer than ten atoms. The optical permittivity is from r²SCAN in VASP.", "check_against_measurements": {"summary": "Barriers for holes were compared with 18 photoemission values from three groups, mostly of simple oxides on GaN. A change of insulator within one group's values was 0.63 eV off, against 1.03 eV for predicting no change, but among the metal oxides alone it was hardly better than predicting no change. Barriers for electrons failed the same check (1.6 eV off, no better than no change), and oxynitrides, the interface's own dipole and the other properties are unchecked.", "properties": {"barrier for holes": {"bar": "missed, with an error in a change of 0.63 eV, where 0.5 was allowed and predicting no change gives 1.03", "least_change_taken_as_resolved": "0.65 eV"}}, "failed": {"barrier for electrons": "an error in a change of 1.63 eV, against a bar of 0.50 and 1.60 for predicting no change"}}, "known_limit": "Against 12 measured cases on GaN and SiC, ten of this method's conduction edges were within about 0.8 eV, as often high as low. MgO's was about 3 eV too low, and that of an oxide of Al and Ti 1.5 eV too high. So a change in the barrier for electrons between insulators was no better than predicting none.", "caveats": ["By our own rule, a cell is partly crystallised if its cations' strongest Bragg peak is over half a perfect crystal's. Glassy ones have 0.15 to 0.4 of it, and some lie between.", "The hybrid's gaps of these glasses can miss those of real films by about 2 eV either way. Silica's is 9.9 eV against a measured 8.9 (Afanas'ev and Stesmans, 2000), and MgO's barriers on GaN are 2.3 eV for holes and 0.1 for electrons, against a measured 1.2 and 2.8 (Supardan and colleagues, 2019)."], "quench_ps": 13.8, "partly_crystallised": false, "density_g_cm3": 5.504, "optical_permittivity_zz": 3.851, "gap_ev": {"r2scan": 4.048, "hse06": 5.115, "dielectric_dependent_pbe0": 5.944, "dielectric_dependent_pbe0_with_vibrations": 5.699}, "cations": {"Be": {"anions_around": 3.684, "median_bond_angstrom": 1.618}, "La": {"anions_around": 7.143, "median_bond_angstrom": 2.511}}, "largest_force_left_ev_angstrom": 0.028, "structure_from_learned_potential": {"lattice_angstrom": [[11.466, 0.0, 0.0], [0.0, 11.466, 0.0], [0.0, 0.0, 11.466]], "sites_fractional": [["Be", 0.8594, 0.6302, 0.1304], ["O", 0.3646, 0.1975, 0.2857], ["O", 0.1329, 0.2511, 0.4338], ["Be", 0.9022, 0.0932, 0.9858], ["La", 0.0691, 0.6066, 0.2981], ["O", 0.2619, 0.7514, 0.3237], ["O", 0.6305, 0.4328, 0.3187], ["La", 0.8067, 0.4977, 0.4429], ["O", 0.1476, 0.6573, 0.1225], ["O", 0.9624, 0.3675, 0.5331], ["O", 0.9355, 0.2399, 0.2228], ["O", 0.9708, 0.8068, 0.767], ["O", 0.5811, 0.2017, 0.3427], ["O", 0.4868, 0.0192, 0.775], ["La", 0.3284, 0.4469, 0.4171], ["Be", 0.2811, 0.8546, 0.7251], ["La", 0.1576, 0.8774, 0.1906], ["O", 0.4982, 0.2435, 0.7543], ["Be", 0.3767, 0.6903, 0.2992], ["La", 0.0979, 0.9835, 0.8538], ["O", 0.6399, 0.9992, 0.9875], ["Be", 0.355, 0.191, 0.0125], ["La", 0.1691, 0.2187, 0.2287], ["La", 0.6087, 0.6176, 0.2261], ["La", 0.8936, 0.2883, 0.7418], ["La", 0.6653, 0.0776, 0.2015], ["O", 0.3339, 0.6641, 0.9256], ["La", 0.3007, 0.5677, 0.7267], ["O", 0.6747, 0.269, 0.0902], ["O", 0.3967, 0.8273, 0.6522], ["O", 0.5978, 0.9108, 0.6008], ["O", 0.189, 0.9378, 0.6635], ["Be", 0.4911, 0.9202, 0.6854], ["Be", 0.0321, 0.5015, 0.592], ["O", 0.1784, 0.4375, 0.2575], ["La", 0.5059, 0.3331, 0.1719], ["O", 0.7113, 0.6732, 0.3957], ["O", 0.1678, 0.4534, 0.5589], ["O", 0.7103, 0.3143, 0.5056], ["La", 0.7905, 0.9192, 0.7248], ["Be", 0.0669, 0.9759, 0.3863], ["O", 0.423, 0.5694, 0.5401], ["Be", 0.0924, 0.3554, 0.5031], ["Be", 0.0494, 0.6983, 0.0319], ["La", 0.6179, 0.1166, 0.5498], ["La", 0.5786, 0.7, 0.5592], ["O", 0.2957, 0.8862, 0.86], ["Be", 0.3896, 0.0827, 0.198], ["O", 0.6794, 0.8619, 0.2148], ["O", 0.8465, 0.8245, 0.5629], ["La", 0.1473, 0.2732, 0.9073], ["La", 0.8201, 0.8522, 0.369], ["Be", 0.0518, 0.5013, 0.8593], ["O", 0.8459, 0.207, 0.9312], ["La", 0.3779, 0.9048, 0.4321], ["O", 0.5, 0.4983, 0.0572], ["O", 0.4732, 0.9776, 0.2405], ["O", 0.9817, 0.3957, 0.9227], ["O", 0.491, 0.7624, 0.3301], ["O", 0.0406, 0.1286, 0.0378], ["O", 0.9405, 0.7388, 0.1198], ["O", 0.884, 0.536, 0.2256], ["O", 0.012, 0.6253, 0.9141], ["O", 0.2064, 0.988, 0.3908], ["O", 0.0293, 0.8328, 0.3626], ["O", 0.1923, 0.4659, 0.8696], ["O", 0.7585, 0.0468, 0.4002], ["O", 0.4742, 0.321, 0.4752], ["O", 0.0124, 0.0276, 0.5041], ["O", 0.2908, 0.2991, 0.0621], ["La", 0.8541, 0.3599, 0.0805], ["O", 0.505, 0.7831, 0.0949], ["La", 0.2843, 0.5215, 0.0714], ["La", 0.577, 0.4063, 0.6618], ["La", 0.651, 0.1801, 0.8959], ["O", 0.9957, 0.5028, 0.7238], ["O", 0.7163, 0.5627, 0.6163], ["La", 0.9102, 0.1797, 0.4181], ["La", 0.7839, 0.855, 0.0243], ["O", 0.276, 0.0364, 0.1305], ["O", 0.5002, 0.5634, 0.7615], ["O", 0.1181, 0.8045, 0.9626], ["O", 0.9001, 0.9857, 0.8975], ["O", 0.7535, 0.1312, 0.7042], ["O", 0.4152, 0.0963, 0.4961], ["O", 0.7336, 0.3994, 0.8048], ["Be", 0.6083, 0.3255, 0.4061], ["Be", 0.5355, 0.8516, 0.2162], ["O", 0.8502, 0.0429, 0.1126], ["O", 0.7064, 0.7645, 0.8353], ["La", 0.1995, 0.1118, 0.568], ["O", 0.084, 0.1741, 0.7413], ["Be", 0.4453, 0.1967, 0.3991], ["O", 0.1831, 0.7273, 0.7587], ["Be", 0.2442, 0.764, 0.897], ["Be", 0.9604, 0.1054, 0.1639], ["La", 0.4391, 0.9509, 0.9861], ["Be", 0.0601, 0.7334, 0.8395], ["O", 0.4664, 0.1476, 0.0755], ["O", 0.9946, 0.6013, 0.5012], ["O", 0.326, 0.1459, 0.8873], ["O", 0.7482, 0.6239, 0.053], ["Be", 0.4255, 0.1384, 0.7932], ["La", 0.0466, 0.7967, 0.5763], ["O", 0.0297, 0.044, 0.2674], ["La", 0.8217, 0.5919, 0.7991], ["La", 0.5436, 0.6482, 0.9346], ["O", 0.3979, 0.5644, 0.2608]]}, "structure_after_r2scan": {"lattice_angstrom": [[11.413, -0.499, 0.254], [-0.499, 11.93, -0.043], [0.254, -0.043, 11.187]], "sites_fractional": [["Be", 0.8549, 0.6373, 0.1468], ["O", 0.3651, 0.1809, 0.2805], ["O", 0.1452, 0.261, 0.4395], ["Be", 0.914, 0.0946, 0.9875], ["La", 0.0867, 0.566, 0.3094], ["O", 0.2196, 0.7459, 0.3574], ["O", 0.5695, 0.4355, 0.3278], ["La", 0.7942, 0.5056, 0.4379], ["O", 0.1414, 0.6562, 0.1319], ["O", 0.9634, 0.3764, 0.5195], ["O", 0.8804, 0.2193, 0.2492], ["O", 0.9976, 0.8051, 0.7657], ["O", 0.5762, 0.2096, 0.344], ["O", 0.4933, 0.0246, 0.7499], ["La", 0.3497, 0.4357, 0.4211], ["Be", 0.2941, 0.8473, 0.7163], ["La", 0.1275, 0.8571, 0.1982], ["O", 0.5041, 0.2341, 0.7563], ["Be", 0.3323, 0.6936, 0.3093], ["La", 0.1338, 0.9797, 0.8533], ["O", 0.6675, 0.9849, 0.9309], ["Be", 0.344, 0.1528, 0.0113], ["La", 0.1712, 0.2124, 0.2215], ["La", 0.5739, 0.6217, 0.2466], ["La", 0.9036, 0.3063, 0.7466], ["La", 0.6783, 0.0929, 0.2202], ["O", 0.3427, 0.6719, 0.9293], ["La", 0.3056, 0.5815, 0.7194], ["O", 0.6883, 0.2772, 0.0908], ["O", 0.412, 0.8194, 0.6425], ["O", 0.6225, 0.912, 0.5994], ["O", 0.2168, 0.9326, 0.6465], ["Be", 0.5056, 0.9184, 0.6738], ["Be", 0.0324, 0.506, 0.58], ["O", 0.1307, 0.4075, 0.2022], ["La", 0.5055, 0.3199, 0.1492], ["O", 0.6907, 0.6739, 0.408], ["O", 0.1651, 0.477, 0.5222], ["O", 0.6886, 0.3362, 0.5051], ["La", 0.8071, 0.9451, 0.7433], ["Be", 0.0499, 0.9861, 0.3862], ["O", 0.4341, 0.5627, 0.5396], ["Be", 0.0953, 0.3634, 0.4936], ["Be", 0.0538, 0.6921, 0.0302], ["La", 0.6088, 0.127, 0.5664], ["La", 0.5926, 0.6988, 0.5986], ["O", 0.3187, 0.8833, 0.8528], ["Be", 0.3749, 0.0676, 0.201], ["O", 0.6679, 0.8834, 0.2385], ["O", 0.84, 0.8015, 0.5951], ["La", 0.1596, 0.2726, 0.9023], ["La", 0.7862, 0.8668, 0.4069], ["Be", 0.0599, 0.5002, 0.8537], ["O", 0.8592, 0.1958, 0.9243], ["La", 0.3624, 0.8997, 0.4379], ["O", 0.4828, 0.5029, 0.0757], ["O", 0.4602, 0.9749, 0.223], ["O", 0.9974, 0.393, 0.9213], ["O", 0.4523, 0.7681, 0.3103], ["O", 0.0325, 0.1662, 0.0626], ["O", 0.9439, 0.7413, 0.1075], ["O", 0.8875, 0.5376, 0.228], ["O", 0.0294, 0.6224, 0.9069], ["O", 0.1915, 0.9778, 0.3832], ["O", 0.9901, 0.8534, 0.3566], ["O", 0.2064, 0.4643, 0.8579], ["O", 0.7448, 0.0582, 0.4132], ["O", 0.4527, 0.298, 0.4938], ["O", 0.0055, 0.0202, 0.5191], ["O", 0.3047, 0.2787, 0.0521], ["La", 0.8868, 0.3484, 0.0942], ["O", 0.5333, 0.7959, 0.0814], ["La", 0.2735, 0.5198, 0.0614], ["La", 0.5777, 0.405, 0.6787], ["La", 0.6596, 0.186, 0.8969], ["O", 0.0127, 0.4992, 0.7183], ["O", 0.7229, 0.5588, 0.6231], ["La", 0.9087, 0.1773, 0.4486], ["La", 0.7774, 0.8533, 0.043], ["O", 0.2773, 0.0473, 0.105], ["O", 0.506, 0.5726, 0.7637], ["O", 0.1363, 0.8008, 0.9644], ["O", 0.9364, 0.988, 0.904], ["O", 0.7853, 0.1372, 0.6708], ["O", 0.4146, 0.0805, 0.4882], ["O", 0.7278, 0.3693, 0.8034], ["Be", 0.5831, 0.3281, 0.4132], ["Be", 0.5283, 0.8583, 0.2132], ["O", 0.8498, 0.037, 0.1133], ["O", 0.7222, 0.7557, 0.8396], ["La", 0.2053, 0.1147, 0.5608], ["O", 0.1048, 0.174, 0.7339], ["Be", 0.4423, 0.1846, 0.3974], ["O", 0.2016, 0.7329, 0.7517], ["Be", 0.2628, 0.7669, 0.9003], ["Be", 0.9432, 0.1135, 0.1822], ["La", 0.4637, 0.9462, 0.9778], ["Be", 0.083, 0.7362, 0.8385], ["O", 0.4834, 0.1433, 0.034], ["O", 0.9813, 0.6076, 0.5133], ["O", 0.3115, 0.1241, 0.8729], ["O", 0.7293, 0.6462, 0.1001], ["Be", 0.4247, 0.1278, 0.7887], ["La", 0.0546, 0.8087, 0.5535], ["O", 0.0181, 0.0651, 0.2825], ["La", 0.8628, 0.6417, 0.7494], ["La", 0.5588, 0.6458, 0.9438], ["O", 0.3321, 0.5714, 0.2709]]}, "run_times": ["r²SCAN and HSE06 on the channel's crystal in our DFT code (4 atoms): 11 s on 16 vCPUs (Intel Xeon).", "melt, quench and vibrations of the glass with PET-MAD, 6 runs (108 atoms): 2,262 to 2,686 s each on 4 vCPUs (AMD EPYC).", "r²SCAN relaxation of the glass in our DFT code, 6 runs (108 atoms): 210 to 685 s each on 16 vCPUs (AMD EPYC, Intel Xeon).", "levels of the glass in our DFT code, once with HSE06 and twice with dielectric-dependent PBE0, 6 runs (108 atoms): 259 to 440 s each on 16 vCPUs (AMD EPYC, Intel Xeon).", "melt and quench of the insulator on the channel with PET-MAD, 10 runs (292 atoms): 584 to 3,236 s each on 16 vCPUs (AMD EPYC, Intel Xeon).", "r²SCAN relaxation of the stack in our DFT code, 10 runs (382 atoms): 507 to 2,260 s each on 16 vCPUs (Intel Xeon)."]}